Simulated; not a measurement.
{"formula": "SrLa3Mn3CrO12", "space_group": "R3", "property": "effective masses", "method": {"name": "r²SCAN+U without spin–orbit coupling or phonons, as the bare bands' conductivity masses, averaged over each edge's carriers at 300 K", "program": "The DFT code and BoltzTraP2 26.3.1", "known_error": "We have no test on magnets, whose masses depend strongly on the functional and the U."}, "notes": ["A carrier's mass is the harmonic mean over directions.", "The distance to the next band is the least at one k-point, among the states within 0.1 eV of the edge.", "A density-of-states mass is that of one band with both spins which would hold as many carriers.", "The moments are held in their order, which a real crystal may have lost at 300 K. Another order, even of nearly the same energy, can halve or double a heavy mass.", "The calculated cell is nearly 2 copies of a smaller one. That folds the bands, so the next band can be the same one, brought from another wavevector.", "These masses can depend strongly on the U, and with the same U two codes differed by a quarter in one of our tests. Real carriers in such a crystal may hop as small polarons, which are left out.", "The remaining notes are on the crystal's structure and ground state.", "In our tests on oxides, the gap in r²SCAN with a U missed measured ones by 0.5 eV on average, and was about as often too wide as too narrow.", "r²SCAN+U can choose the wrong magnetic order, or give one to a crystal that really has none."], "caution": "Some of these results are doubtful; see the notes after them.", "values": {"electron_mass_mₑ": 1.1, "electron_masses_by_direction_mₑ": {"in the ab plane": 1.0, "along c": 1.2}, "electron_density_of_states_mass_mₑ": 2.3, "effective_density_of_conduction_states_at_300_K_per_cm3": 8.6e+19, "distance_to_the_next_conduction_band_of_its_spin_eV": 0.4, "distance_to_the_conduction_bottom_of_the_other_spin_eV": 1.57, "hole_mass_mₑ": 0.77, "hole_masses_by_direction_mₑ": {"in the ab plane": 0.6, "along c": 1.7}, "hole_density_of_states_mass_mₑ": 1.8, "effective_density_of_valence_states_at_300_K_per_cm3": 5.9e+19, "distance_to_the_next_valence_band_of_its_spin_eV": 0.56, "distance_to_the_valence_top_of_the_other_spin_eV": 0.8}, "structure": {"cell": {"a": 5.517, "c": 26.697}, "sites": [["Sr", "3a", 0, 0, 0.0002], ["La", "3a", 0, 0, 0.252], ["La", "3a", 0, 0, 0.4993], ["La", "3a", 0, 0, 0.7481], ["Mn", "3a", 0, 0, 0.3752], ["Mn", "3a", 0, 0, 0.6252], ["Mn", "3a", 0, 0, 0.8744], ["Cr", "3a", 0, 0, 0.1249], ["O", "9b", 0.0033, 0.5577, 0.4999], ["O", "9b", 0.0103, 0.5451, 0.0012], ["O", "9b", 0.114, 0.3405, 0.085], ["O", "9b", 0.1169, 0.3399, 0.5806]], "relaxed_in": "r²SCAN+U (U = 1.7 eV on Mn and 1 eV on Cr)", "starting_structure": "a calculated one from the Alexandria database"}, "ground_state": {"method": "r²SCAN+U", "program": "dft", "energy_above_hull_meV_per_atom": 9, "magnetic_order": "ferrimagnetic"}, "notes_on_the_results": {"notes": ["The gap of these bands, 0.46 eV, is well under HSE06's, 0.92, but HSE06 can overstate the gaps of such compounds, so either may be the nearer.", "The real crystal may be a metal, without these band edges."]}, "run_times": {"this_property": ["r²SCAN+U single point with band energies, 7 runs (20 atoms, 196 k-points, spin-polarised): from 34 s (bands at 1 k-point) to 2.1 min (bands at 320 k-points) on 16 vCPUs (AMD EPYC), summing to 9.7 min.", "BoltzTraP2, band interpolation and Boltzmann transport (20 atoms, 4 bands, 835 irreducible k-points): 29 s on 4 vCPUs (Intel Xeon).", "Together these used 2.6 vCPU-hours."]}}